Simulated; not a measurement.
{"formula": "Y3Ni2Ga7", "space_group": "Cmmm", "property": "plasma frequency and Fermi velocity", "method": {"name": "r²SCAN", "program": "The DFT code and BoltzTraP2 26.3.1", "known_error": "In our tests on 28 metals, its plasma frequencies missed the measured ones by 13% in the median and were mostly too high, most of all in the magnets Fe and FeSn, at 1.7 and 2.6 times the measured."}, "notes": ["BoltzTraP2 interpolated the bands from 468 irreducible k-points. The sums over the Fermi surface are at 300 K, without spin–orbit coupling. The plasma frequency is Drude's, unscreened. All electrons are taken to have one mean free path λ, which isn't calculated. Correlations that make electrons heavier are left out."], "values": {"plasma_frequency_eV": 4.19, "rms_fermi_velocity_1e5_m_per_s": 5.27, "resistivity_times_mean_free_path_1e-16_ohm_m2": 15.8, "lowest_plasma_frequency_eV": 2.54, "highest_plasma_frequency_eV": 4.82, "resistivity_times_mean_free_path_along_best_axis_1e-16_ohm_m2": 12.1, "resistivity_times_mean_free_path_along_worst_axis_1e-16_ohm_m2": 38.0}, "structure": {"cell": {"a": 4.14, "b": 25.506, "c": 4.148}, "sites": [["Y", "2a", 0, 0, 0], ["Y", "4j", 0, 0.3181, 0.5], ["Ni", "4i", 0, 0.1303, 0], ["Ga", "2c", 0.5, 0, 0.5], ["Ga", "4i", 0, 0.2223, 0], ["Ga", "4i", 0, 0.4139, 0], ["Ga", "4j", 0, 0.0863, 0.5]], "relaxed_in": "r²SCAN", "starting_structure": "a calculated one from the Alexandria database"}, "ground_state": {"method": "r²SCAN", "program": "dft", "energy_above_hull_meV_per_atom": 25, "magnetic_order": "none"}, "notes_on_the_results": {"notes": ["The plasma frequency is 4.82 eV along a, 4.80 along c and 2.54 along b, with a root mean square of 4.19. On their own k-mesh, these sums have 0.44 states per eV and atom at the Fermi level.", "The resistivity times λ is 12.1 × 10⁻¹⁶ Ω m² along a, 12.4 along c and 38.0 along b, with a harmonic mean of 15.8."]}, "run_times": {"this_property": ["r²SCAN single point with band energies, 5 runs (12 atoms, 200 k-points): from 15 s (bands at 96 k-points) to 41 s (bands at 320 k-points) on 16 vCPUs (Intel Xeon), summing to 2.3 min.", "BoltzTraP2, band interpolation and Boltzmann transport, 3 runs (12 atoms, 8 bands): from 4 s (96 irreducible k-points) to 6 s (179 irreducible k-points) on 4 vCPUs (AMD EPYC), summing to 15 s.", "Together these used 38 vCPU-minutes."]}}